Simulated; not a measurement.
{"formula": "C28H24Cl2CuN16O8", "space_group": "P-1", "property": "Bader charges", "method": {"name": "r²SCAN+rVV10, with Bader's analysis of the density", "program": "our DFT code", "known_error": "In our tests on over 100 crystals, our DFT code's and VASP's mean charges of an element differed by 0.01 e in the median, and by about 0.3 e at most, in perchlorates, where our DFT code's match a calculation with all the electrons."}, "notes": ["Sites are numbered by element in the order of the structure's list, and are given only where an element's atoms differ by 0.05 e or more.", "A Bader charge is not an oxidation state: in a salt it's usually smaller, and in an alloy it also counts how the atoms share the space.", "Our own script averages the atoms' charges, and gives any maximum of the density on a bond between two like atoms of a non-metal or metalloid to those atoms.", "The remaining notes are on the crystal's structure and ground state.", "Without a U, the gap in r²SCAN+rVV10 of a compound with moments on an open d shell can be several times too narrow.", "r²SCAN+rVV10 can choose the wrong magnetic order, or give one to a crystal that really has none."], "caution": "The crystal's structure or ground state is in some doubt; see the notes after the results.", "values": {"mean_charges_e": {"Cu": 1.18, "C": 0.27, "O": -1.05, "N": -0.58, "H": 0.11, "Cl": 3.29}, "charges_of_unlike_sites_e": {"C1": 0.51, "C2": -0.01, "C3": -0.02, "C4": -0.03, "C5": -0.03, "C6": 0.53, "C7": 0.47, "C8": 0.59, "C9": 0.57, "C10": -0.01, "C11": 0.33, "C12": 0.46, "C13": 0.01, "C14": 0.34, "N1": -1.31, "N2": -0.71, "N3": 0.07, "N4": -0.05, "N5": -0.17, "N6": -0.37, "N7": -0.83, "N8": -1.3, "H1": 0.13, "H2": 0.1, "H3": 0.1, "H4": 0.08, "H5": 0.08, "H6": 0.1, "H7": 0.07, "H8": 0.11, "H9": 0.21, "H10": 0.12, "H11": 0.11, "H12": 0.07}, "mean_basin_volumes_Å3": {"Cu": 9.9, "C": 9.7, "O": 16.8, "N": 13.2, "H": 5.7, "Cl": 5.4}}, "structure": {"cell": {"a": 8.135, "b": 8.35, "c": 13.23, "alpha": 97.57, "beta": 92.27, "gamma": 117.29}, "sites": [["Cu", "1a", 0, 0, 0], ["C", "2i", 0.0867, 0.7291, 0.0921], ["C", "2i", 0.1819, 0.6292, 0.1016], ["C", "2i", 0.193, 0.8794, 0.3709], ["C", "2i", 0.2013, 0.0028, 0.4546], ["C", "2i", 0.2396, 0.7435, 0.3868], ["C", "2i", 0.2437, 0.846, 0.9556], ["C", "2i", 0.2503, 0.9507, 0.876], ["C", "2i", 0.2586, -0.0139, 0.5516], ["C", "2i", 0.2941, 0.7372, 0.4864], ["C", "2i", 0.3172, 0.6447, 0.0371], ["C", "2i", 0.2874, 0.1304, 0.6417], ["C", "2i", 0.3279, 0.9728, 0.7849], ["C", "2i", 0.3478, 0.7538, 0.9623], ["C", "2i", 0.3486, 0.5954, 0.5093], ["O", "2i", 0.1538, 0.2958, 0.2664], ["O", "2i", 0.2609, 0.267, 0.1035], ["O", "2i", 0.3794, 0.192, 0.2464], ["O", "2i", 0.4599, 0.5008, 0.2384], ["N", "2i", 0.1185, 0.8378, 0.0216], ["N", "2i", 0.1429, 0.0361, 0.8804], ["N", "2i", 0.161, 0.5369, 0.7334], ["N", "2i", 0.1464, 0.1069, 0.7982], ["N", "2i", 0.1945, 0.5131, 0.6521], ["N", "2i", 0.2104, 0.4594, 0.564], ["N", "2i", 0.2577, 0.0676, 0.7399], ["N", "2i", 0.3047, 0.857, 0.5673], ["H", "2i", -0.0192, 0.7212, 0.1411], ["H", "2i", 0.1509, 0.8907, 0.2947], ["H", "2i", 0.1469, 0.5386, 0.1578], ["H", "2i", 0.1663, 0.1111, 0.445], ["H", "2i", 0.2328, 0.6423, 0.3241], ["H", "2i", 0.1943, 0.1889, 0.6305], ["H", "2i", 0.3539, 0.5165, 0.4383], ["H", "2i", 0.3948, 0.5697, 0.0443], ["H", "2i", 0.4186, 0.9267, 0.7492], ["H", "2i", 0.4484, 0.7664, 0.9086], ["H", "2i", 0.4295, 0.2417, 0.6487], ["H", "2i", 0.4845, 0.6626, 0.5556], ["Cl", "2i", 0.313, 0.3136, 0.2146]], "relaxed_in": "r²SCAN+rVV10", "starting_structure": "a measured one from the Crystallography Open Database"}, "ground_state": {"method": "r²SCAN+rVV10", "program": "our DFT code", "energy_above_hull_meV_per_atom": 506, "magnetic_order": "ferromagnetic", "kind_of_order_is_decided_in_this_method": false}, "notes_on_the_results": {"notes": ["The remaining notes are on the crystal's structure and ground state.", "Its volume ends 5% smaller than in the measured structure from which it began. The calculation leaves out thermal and zero-point expansion.", "The magnetic order is undecided, since the lowest states are too close to rank with confidence. The spins lie 8.1 Å or more apart and hardly couple, so they would be paramagnetic at all but the lowest temperatures."]}, "run_times": {"this_property": ["Our DFT code, r²SCAN+rVV10 single point with Bader charges (79 atoms, 80 k-points, spin-polarised): 5.0 min on 16 vCPUs (Intel Xeon)."]}}